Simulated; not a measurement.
{"film": "amorphous In–Ga oxide (In:Ga = 1:5)", "defect": "one added H", "method": "Plane-wave PAW DFT in VASP 6.6.1, with the potentials In_d, Ga_d_GW, Zn, O and H, at 450 eV, in a periodic amorphous cell of about 72 metal atoms, made self-consistent at the one k-point (¼, ¼, ¼). Each run begins with a rough one in PBEsol, which in a charged cell gives a BRMIX warning, as it starts from neutral atoms. Every run is a single point at a structure that r²SCAN relaxed in our DFT code, in a cell that a learned potential had quenched. A defect's structure is a minimum from a search about one site. It needn't be the lowest there, nor its charge the stable one. The cell has one defect for about 100 O, and a uniform background cancels any charge. Its O are matched to the perfect film's by the least movement, which also names any vacant site, and a distance from the defect is from the nearest of that site and its H. r²SCAN and LAK are meta-GGAs, and HSE06 is a screened hybrid. A quadrupole coupling, as NMR sees it, is C_Q = eQV_zz/h, where V_zz is the largest principal value in size of the electric field gradient at the nucleus, with the atoms at rest and no spin. η is that tensor's asymmetry, from 0 to 1, and near 1 the sign of C_Q means little. Q is 2.85783 for ²H, −25.58 for ¹⁷O, 772 for ¹¹⁵In, 107 for ⁷¹Ga and 122 for ⁶⁷Zn, in mb (Pyykkö, Mol. Phys. 116, 1328, 2018), the last good to 8%. The cores are frozen, so their polarisation is left out. The atoms described are any H, any hydroxyl's O, the nearest metal to any H on metal and, where electrons are trapped, the nearby metal or pair of metals whose spheres gain most s electrons in r²SCAN. Beside an H, those must also match the metals that hold the electrons in our DFT code. If that leaves no O or no metal, the most changed one is added, which is that within 4 Å whose 1s level the defect moves most, up or down. In, Ga and Zn count as bonded to O within 2.65, 2.35 and 2.5 Å, and to H within 2.45, 2.2 and 2.25, and H to O within 1.3.", "film's_making": "The film is modelled by 8 cubic, periodic and stoichiometric cells of 180 atoms, with no surface and no hydrogen of their own. A learned potential cooled each from a melt, at 10 K/ps from 1,900 to 700 K, at no pressure. r²SCAN relaxed the cells to zero pressure, though a cube keeps a shear stress of about 1 GPa, and aged them: it put a vacancy (neutral, and +2) or a proton at each O, or a hydride beside each metal atom, relaxed, undid that and relaxed again, and kept any form that was over 0.04 eV lower with no O–O or metal–metal bond. A wider search can still find lower ones. A sputtered or ALD film isn't made so, and its structure may differ.", "known_errors": "Against PySCF's r²SCAN with all electrons in 11 small molecules, the gradients at In, Ga and Zn were on average 10 to 12% too small with the usual potentials, and 2 to 4% with semicore ones, which free the next s and p shells. With either they were about 4% too small at O, and 3% too large at H. In four cells of amorphous InGaZnO₄, semicore potentials raised In's by 10%, Ga's by 9% and Zn's by 4%. No value here is corrected for that. In five defects' cells with the usual potentials, a cutoff of 600 eV or four k-points moved an element's in r²SCAN by under 1% on average. No larger cell was tried, and no second code has repeated a film.", "lab_check": "Against seven measured couplings of Zn, Ga and O in crystalline oxides and hydroxides, r²SCAN's median miss was 20%, which misses our bar of 15%, LAK's 20% and HSE06's 18%. r²SCAN's were 20 to 26% too small at three Ga, 43% at the one Zn, and up to 17% too large at three O. With semicore potentials, which we tried afterwards, its median miss was 18%. We found none at In or H, or in a film.", "series": "Quadrupole couplings: added H atoms in amorphous In–Ga oxide (In:Ga = 1:5)", "cell": {"name": "cell 1, site 151", "atoms_with_no_defect": "In12 Ga60 O108", "side_Å": 12.97, "film's_density_g/cm³": 5.5}, "charge": "+1", "hydrogen_is": "a hydroxyl", "atoms_within_4_Å_of_the_defect_or_described_below,_by_their_numbers_in_this_cell,_xyz_in_Å": "H 180: 0.00 0.00 0.00; O 166: -0.02 -0.92 0.38; O 93: 0.20 1.56 -0.60; Ga 55: -1.61 -0.83 1.52; Ga 16: -0.21 2.20 1.12; In 11: 0.78 -1.95 -1.32; O 133: -0.58 0.83 2.33; O 171: -2.54 0.19 0.12; O 90: 2.46 0.60 0.88; Ga 30: 2.03 -1.12 1.52; Ga 51: -2.38 -0.26 -1.70; O 158: -1.15 -1.51 -2.28; In 0: 2.52 1.10 -1.14; O 142: 1.70 -0.34 -2.44; O 99: 2.41 -2.16 0.06; O 122: 0.84 -1.45 2.87; Ga 26: -0.05 2.74 -2.02; O 136: -1.90 2.89 1.36; O 151: -2.48 -2.49 1.33; O 82: 1.26 3.19 1.62; O 101: -2.49 1.26 -2.78; Ga 29: 0.34 0.09 3.97", "nuclei": [{"nucleus": "²H of atom 180", "is": "a hydroxyl's H", "neighbours_(and_how_many_O_each_metal_has)": "nearest O at 0.995 and 1.69 Å; its O has Ga at 1.96 Å (5 O), In at 2.15 Å (6 O)", "C_Q_MHz": {"r²SCAN": 0.2, "LAK": 0.198, "HSE06": 0.201}, "η": {"r²SCAN": 0.12, "LAK": 0.12, "HSE06": 0.12}}, {"nucleus": "¹⁷O of atom 166", "is": "a hydroxyl's O", "neighbours_(and_how_many_O_each_metal_has)": "Ga at 1.96 Å (5 O), In at 2.15 Å (6 O); H at 0.995 Å", "from_the_defect_Å": 1.0, "in_the_perfect_film": "Ga at 1.84 Å (5 O), Ga at 1.98 Å (5 O), In at 2.07 Å (6 O)", "moved_from_there_Å": 0.34, "in_the_perfect_film_in_r²SCAN": {"C_Q_MHz": 5.43, "η": 0.84}, "C_Q_MHz": {"r²SCAN": 5.35, "LAK": 5.37, "HSE06": 5.44}, "η": {"r²SCAN": 0.73, "LAK": 0.86, "HSE06": 0.69}}, {"nucleus": "⁷¹Ga of atom 30", "is": "the most changed metal within 4 Å", "neighbours": "O at 1.83, 1.84, 1.88 and 1.91 Å; nearest metal Ga at 2.83 Å", "from_the_defect_Å": 2.77, "in_the_perfect_film": "O at 1.85, 1.85, 1.91, 1.98 and 2.03 Å; nearest metal Ga at 2.91 Å", "moved_from_there_Å": 0.21, "in_the_perfect_film_in_r²SCAN": {"C_Q_MHz": -17.8, "η": 0.79}, "C_Q_MHz": {"r²SCAN": 21.2, "LAK": 21.4, "HSE06": 21.8}, "η": {"r²SCAN": 0.92, "LAK": 0.91, "HSE06": 0.92}}], "other_atoms_within_4_Å": {"columns": "the atom (and its neighbours), its distance from the defect in Å, C_Q in MHz in the perfect film in r²SCAN, the same here in r²SCAN, LAK and HSE06, and η here in r²SCAN", "rows": ["O 93 (InGa2) 1.69 4.41 3.80 3.58 3.91 0.97", "Ga 55 (5 O) 2.36 -24.7 22.8 23.0 23.5 0.32", "Ga 16 (4 O) 2.48 -12.5 -13.3 -13.2 -13.8 0.55", "In 11 (6 O) 2.48 -213 -160 -158 -166 0.57", "O 133 (Ga4) 2.54 -2.93 2.87 2.75 2.94 0.81", "O 171 (Ga3) 2.55 5.64 5.65 5.38 5.77 0.15", "O 90 (InGa2) 2.69 4.76 4.84 4.54 5.00 0.20", "Ga 51 (4 O) 2.94 20.5 19.9 19.9 20.6 0.07", "O 158 (InGa2) 2.97 4.83 4.99 4.68 5.16 0.82", "In 0 (6 O) 2.98 246 277 275 293 0.68", "O 142 (In2Ga) 2.99 -3.89 4.11 3.84 4.31 0.88", "O 99 (InGa2) 3.24 4.59 5.04 4.66 5.29 0.63", "O 122 (Ga3) 3.32 4.64 3.97 3.73 4.12 0.43", "Ga 26 (4 O) 3.40 22.6 21.6 21.7 22.2 0.14", "O 136 (Ga3) 3.72 7.10 7.11 6.77 7.26 0.10", "O 151 (Ga3) 3.76 5.99 6.04 5.79 6.16 0.41", "O 82 (Ga3) 3.79 6.12 6.12 5.70 6.33 0.06", "O 101 (Ga3) 3.94 6.27 6.16 5.83 6.34 0.65", "Ga 29 (5 O) 3.99 -21.6 -15.9 -15.9 -16.4 0.13"]}, "run_times": ["r²SCAN ground state, with core levels and field gradients, in VASP, 2 runs (180 to 181 atoms): 590 to 620 s each on 16 vCPUs (Intel Xeon).", "LAK ground state, with core levels and field gradients, in VASP (181 atoms): 817 s on 16 vCPUs (AMD EPYC).", "HSE06 ground state, with core levels and field gradients, in VASP (181 atoms): 2,981 s on 16 vCPUs (Intel Xeon)."]}